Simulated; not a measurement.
{"formula": "MgIn6Sn2", "space_group": "P-3m1", "property": "Bader charges", "method": {"name": "r²SCAN, with Bader's analysis of the density", "program": "our DFT code", "known_error": "In our tests on over 100 crystals, our DFT code's and VASP's mean charges of an element differed by 0.01 e in the median, and by about 0.3 e at most, in perchlorates, where our DFT code's match a calculation with all the electrons."}, "notes": ["Sites are numbered by element in the order of the structure's list, and are given only where an element's atoms differ by 0.05 e or more.", "A Bader charge is not an oxidation state: in a salt it's usually smaller, and in an alloy it also counts how the atoms share the space.", "Our own script averages the atoms' charges, and gives any maximum of the density on a bond between two like atoms of a non-metal or metalloid to those atoms.", "Electrons between the atoms, as in an electride, count as an atom's unless the density has a maximum there.", "The values leave out spin–orbit coupling.", "The remaining notes are on the crystal's structure and ground state.", "r²SCAN puts grey tin, the reference for Sn, about 0.1 eV per atom too far below white tin, the metal (against the real difference in Mehl et al., arXiv:2010.07168). So a metal's formation energy can be about 0.1 eV too high for each Sn atom, as our fit to measured intermetallics also finds, with a wide scatter. That changes its energy above the hull only where elemental Sn is a competing phase."], "structure": {"cell": {"a": 5.309, "c": 9.747}, "sites": [["Mg", "1a", 0, 0, 0], ["In", "2c", 0, 0, 0.3312], ["In", "2d", "1/3", "2/3", 0.1409], ["In", "2d", "1/3", "2/3", 0.5144], ["Sn", "2d", "1/3", "2/3", 0.8261]], "relaxed_in": "r²SCAN", "starting_structure": "a calculated one from the Alexandria database"}, "values": {"mean_charges_e": {"Mg": 1.32, "In": -0.05, "Sn": -0.52}, "charges_of_unlike_sites_e": {"In1": 0.02, "In2": -0.14, "In3": -0.01}, "mean_basin_volumes_Å3": {"Mg": 10.4, "In": 27.5, "Sn": 31.2}}, "ground_state": {"method": "r²SCAN", "program": "our DFT code", "energy_above_hull_meV_per_atom": 92, "magnetic_order": "none"}, "run_times": {"this_property": ["Our DFT code, r²SCAN single point with Bader charges (9 atoms, 450 k-points): 29 s on 4 vCPUs (AMD EPYC)."]}}